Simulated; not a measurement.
{"formula": "BaSrSeS", "space_group": "R3m", "property": "orbital make-up of the electronic states", "method": {"name": "r²SCAN+rVV10, with Löwdin's projections of the states", "program": "our DFT code", "known_error": "In our tests on 61 crystals, our DFT code and VASP agreed within 0.05 eV on a centre and 1 point on a share nine times in ten, but another choice of orbitals often changes a share by 10 to 60% of itself, and typically moves a centre by 0.1 eV, or by 0.3 for an early metal's d and 0.7 for a metal's p."}, "notes": ["Our DFT code projects the states on free atoms' orbitals, made orthogonal by Löwdin's method, and our own script averages over energy, so counts and shares are approximate.", "A shell's centre is the mean energy of the middle 80% of its filled states, over all its element's atoms, and its marks are the means around their 10% and 90% points. Its count includes its share of the bonds, so a formally empty shell has one too.", "Energies are from the valence-band top, and states are counted down to −17 eV. A shell may have gaps between its marks, so its centre is a mean and needn't be a level. Weight in a distant band can pull a mark far out, and the centre too.", "The shares of the highest filled and the lowest empty state are means over any states that are degenerate with them. Those within 0.3 eV can differ, since a flatter band nearby can outweigh that state.", "The rest of the states lies in shells that aren't named, such as most elements' outer s, or in no orbital, as between the atoms. Most metals' empty p shells aren't projected on, so their neighbours' counts and shares take in part of that weight.", "The empty d shells of Ba and Sr are projected on for the shares, and not for the counts.", "The d shells of Ba and Sr are wide enough to take in part of the neighbours' states, so their weight in the filled states can be too high.", "These states are calculated without spin–orbit coupling, which would split Ba 5p and Se 4p.", "The remaining notes are on the crystal's structure and ground state.", "The gap in r²SCAN+rVV10 is typically 20 to 30% too narrow, by our tests."], "values": {"filled_shells": {"Ba 5p": {"electrons_per_atom": 6.0, "centre_eV": -11.81, "lower_mark_eV": -12.4, "upper_mark_eV": -10.5}, "Se 4p": {"electrons_per_atom": 5.5, "centre_eV": -0.86, "lower_mark_eV": -1.8, "upper_mark_eV": -0.4}, "S 3p": {"electrons_per_atom": 5.5, "centre_eV": -1.15, "lower_mark_eV": -1.9, "upper_mark_eV": -0.5}}, "shares_within_0.3_eV_of_the_valence_band_top_percent": {"Se 4p": 61, "S 3p": 29, "Ba 5d": 4, "Sr 4d": 3, "the rest": 2}, "shares_within_0.3_eV_of_the_conduction_band_bottom_percent": {"Ba 5d": 58, "Sr 4d": 37, "Se 4p": 1, "S 3p": 1, "the rest": 2}, "shares_of_the_highest_filled_state_percent": {"Se 4p": 66, "S 3p": 31, "Sr 4d": 1, "Ba 5d": 1, "the rest": 2}, "shares_of_the_lowest_empty_state_percent": {"Ba 5d": 59, "Sr 4d": 39, "the rest": 2}}, "structure": {"cell": {"a": 4.46, "c": 21.925}, "sites": [["Ba", "3a", 0, 0, 0], ["Sr", "3a", 0, 0, 0.4946], ["Se", "3a", 0, 0, 0.2424], ["S", "3a", 0, 0, 0.7516]], "relaxed_in": "r²SCAN+rVV10", "starting_structure": "a calculated one from the Alexandria database"}, "ground_state": {"method": "r²SCAN+rVV10", "program": "our DFT code", "energy_above_hull_meV_per_atom": 29, "magnetic_order": "none"}, "notes_on_the_results": {"notes": ["The highest energy at which Ba 5p holds most of the states is −11.60 eV, and the next band begins 0.35 eV above that."]}, "run_times": {"this_property": ["Our DFT code, r²SCAN+rVV10 single point with density of states, 2 runs (4 atoms, 7×7×7 k-mesh, 15×15×15 k-mesh for the density of states): 19 to 22 s each on 16 vCPUs (AMD EPYC).", "Of these, the runs added for the analysis of the shells (methods run: r²SCAN+rVV10) used 5.9 vCPU-minutes.", "Of these, the runs added for the analysis of the band edges (methods run: r²SCAN+rVV10) used 5.1 vCPU-minutes.", "A calculation may also rest on runs that weren't added for it."]}}